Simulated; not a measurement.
{"formula": "Mg2Cu", "space_group": "Fddd", "property": "relaxed structure and ground state", "method": {"name": "LAK", "program": "VASP 6.6.1", "in_general": "The crystal is relaxed with density functional theory in VASP, a plane-wave PAW code, using LAK, a meta-GGA functional, with spin. DFT starts from a learned potential's guess (PET-MAD or PET-OMat) where that lies near the starting structure, and from the starting structure too where the guess goes far. A few collinear magnetic orders are tried wherever a moment survives, and the relaxation keeps the starting symmetry unless such an order lowers it. All this is at 0 K, for perfectly ordered crystals, without zero-point energy, spin–orbit coupling, a Hubbard U or long-range dispersion forces. VASP gives the energies, forces and stresses, and our own optimiser moves the atoms and the cell, with the stress corrected for the finite cutoff."}, "values": {"volume_Å3_per_atom": 18.09, "density_g_per_cm3": 3.43, "formation_energy_eV_per_atom": -0.083, "band_gap_eV": 0.0, "magnetic_order": "none"}, "structure": {"origin_choice": 2, "cell": {"a": 5.251, "b": 9.025, "c": 18.321}, "sites": [["Mg", "16f", 0.125, 0.291, 0.125], ["Mg", "16g", 0.125, 0.125, 0.5417], ["Cu", "16g", 0.125, 0.125, 0.2514]], "relaxed_in": "LAK", "starting_structure": "a measured one from the Crystallography Open Database", "before_relaxation": {"space_group": "Fddd", "origin_choice": 2, "cell": {"a": 5.284, "b": 9.07, "c": 18.25}, "sites": [["Mg", "16f", 0.125, 0.286, 0.125], ["Mg", "16g", 0.125, 0.125, 0.536], ["Cu", "16g", 0.125, 0.125, 0.253]]}}, "measured": ["Measured at an unlisted temperature: a = 5.284 Å, b = 9.070 Å and c = 18.250 Å (Zeitschrift für Metallkunde 42, 321, 1951; COD 1525235). The relaxed volume is 0.7% smaller. In the measured cell, the relaxed fractional coordinates put every atom within 0.11 Å of its measured place."], "notes_on_the_results": {"notes": ["Relaxed Mg₂Cu: space group Fddd, 12 atoms in the primitive cell, 18.09 Å³ per atom, 3.43 g/cm³", "Neighbours: Mg1 has 4 Cu (2 at 2.72 and 2 at 2.76 Å) and 11 Mg at 3.00 to 3.41 Å. Mg2 has 4 Cu (2 at 2.71 and 2 at 2.74 Å) and 11 Mg at 3.02 to 3.41 Å. Cu has 2 Cu at 2.61 Å and 8 Mg at 2.71 to 2.76 Å.", "Formation energy: −0.083 eV per atom, from hcp Mg (space group P6_3/mmc) and fcc Cu (space group Fm-3m).", "Magnetism: no moments. No lower state came from starting with parallel spins.", "Band gap (LAK): none, so it is a metal. Its electrons could fill whole bands, but these overlap the next by at least 1.44 eV. The density of states at the Fermi level, averaged over about 0.1 eV, is 0.28 per eV per atom."]}, "run_times": {"this_calculation": ["VASP, LAK single point, 2 runs (12 atoms, light settings): 2.5 min (135 k-points) and 3.0 min (20 k-points, spin-polarised) on 4 vCPUs (AMD EPYC).", "VASP, LAK single point, 2 runs (12 atoms): 1.9 min (135 k-points, spin-polarised, light settings) and 2.8 min (256 k-points) on 16 vCPUs (AMD EPYC).", "The learned potential PET-OMat, finite-difference Hessian to precondition DFT's relaxation (12 atoms): 10 s on 4 vCPUs (AMD EPYC).", "VASP, LAK relaxation (12 atoms, 96 k-points, 4 steps): 5.0 min on 16 vCPUs (AMD EPYC).", "VASP, LAK single point with band energies (12 atoms, 256 k-points, bands at 96 k-points): 5.2 min on 16 vCPUs (AMD EPYC).", "Together these used 4.3 vCPU-hours."]}}